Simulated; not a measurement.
{"formula": "MnSi", "space_group": "P2_13", "property": "magnetic moments under pressure", "method": {"name": "r²SCAN, from cells of slightly less and more volume with the shape and atoms relaxed, at 0 K", "program": "dft", "known_error": "In our tests of r²SCAN on three strongly magnetic metals, the net moment's fall with pressure was within 12% of the measured one in two of them, but three times too small in YFe₂, and in 29 crystals whose d ln m/d ln V was 1 or more, another meta-GGA found no magnetic order in half, and typically differed by a factor of two in the rest."}, "notes": ["r²SCAN can give V, Cr or Mn moments that are too large, or that the real metal lacks, and may then make it far too soft. In one test, on ten metals in which a third or more of the atoms were of those elements and had at least 1 μB, three bulk moduli were 24 to 43% below the measured ones, and the rest within 18%.", "The remaining notes are on the crystal's structure and ground state.", "r²SCAN can give a metal moments that are too large, or that the real one lacks, and can choose the wrong order."], "structure": {"cell": {"a": 4.556}, "sites": [["Mn", "4a", 0.1109, 0.1109, 0.1109], ["Si", "4a", 0.4047, 0.4047, 0.4047]], "relaxed_in": "r²SCAN", "starting_structure": "a measured one from the Crystallography Open Database"}, "values": {"log_moment_slope_with_log_volume": 0.93, "hydrostatic_bulk_modulus_GPa": 187}, "measured": ["The measured bulk modulus is 167 GPa, by x-ray diffraction under pressure (Brazhkin et al., Journal of Experimental and Theoretical Physics Letters, 2016).", "Crystals usually soften as they warm, so a modulus that is measured at room temperature tends to lie below the true one at 0 K."], "ground_state": {"method": "r²SCAN", "program": "dft", "energy_above_hull_meV_per_atom": 0, "magnetic_order": "ferromagnetic"}, "notes_on_the_results": {"notes": ["With 2% less and more volume (steps of 0.02 in ln V), and the shape and atoms relaxed, in the same magnetic order, the pressure changes by +3.95 and −3.52 GPa, which is a bulk modulus of 187 GPa.", "The integral of the spin density's size, which is 1.27 μB per atom, changes by −1.74% when squeezed and by +1.99% when stretched, so d ln m/d ln V is 0.93. The net moment changes by −0.012 and +0.017 μB per formula unit."]}, "run_times": {"this_property": ["r²SCAN relaxation in a fixed cell, 3 runs (8 atoms, 1,024 k-points, spin-polarised): from 16 s (1 step) to 35 s (3 steps) on 16 vCPUs (AMD EPYC), summing to 74 s."]}}